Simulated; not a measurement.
{"formula": "Ca3Ce2NpN6", "space_group": "C2/m", "property": "refractive index and optical absorption", "method": {"name": "r²SCAN by independent particles, moved to HSE06's gap, without excitons, local fields, phonons or spin–orbit coupling", "program": "dft", "known_error": "We have no test on magnets, and in our tests on 54 other crystals with direct gaps over 1.2 eV, it missed the refractive index measured below the gap by 3% on average."}, "notes": ["Spin–orbit coupling, which is left out, splits a partly filled f shell, and may change the gap and this spectrum markedly.", "The onsets share the error of HSE06's gap. We have no test on such magnets, and in our tests on four magnetic dioxides of actinides HSE06 missed the measured gap by 0.3 eV on average.", "Coordinates of k are in the reciprocal axes of the conventional cell.", "The remaining notes are on the crystal's structure and ground state.", "A partly filled 5f shell has several states in r²SCAN, and a calculation can end in one that is up to 0.1 eV per atom above the lowest, with another gap and another ranking of the magnetic orders.", "The ground state's moments on neptunium are the spins alone, without the orbital moments that spin–orbit coupling brings. The real moments on neptunium, and their order, may be quite different, or they may vanish.", "r²SCAN puts the filled 5f levels of neptunium too high and the empty ones too low, so the real gap may be much wider than r²SCAN's.", "r²SCAN can choose the wrong magnetic order, or give one to a crystal that really has none."], "caution": "Some of these results are doubtful; see the notes after them.", "values": {"refractive_index_at_long_wavelengths": 2.8, "electronic_permittivity": 7.83, "refractive_index_at_589_nm": 2.55, "refractive_index_at_589_nm_by_polarisation": {"along b": 2.61, "nearly perpendicular to the ab plane": 2.43, "at 4° from a": 2.65}, "birefringence_at_long_wavelengths": 0.32, "birefringence_at_589_nm": 0.216, "abbe_number": null, "onset_of_direct_absorption_at_1_per_μm_eV": 1.59, "onset_above_band_gap_eV": 0.0, "onset_of_direct_absorption_at_10_per_μm_eV": 1.85, "direct_absorption_at_589_nm_per_μm": 18, "efficiency_of_an_ideal_solar_cell_0.5_μm_thick_by_direct_absorption_percent": 30.2}, "structure": {"cell": {"a": 6.155, "b": 10.661, "c": 6.053, "beta": 109.81}, "sites": [["Ca", "2a", 0, 0, 0], ["Ca", "4g", 0, 0.3334, 0], ["Ce", "4h", 0, 0.1667, 0.5], ["Np", "2d", 0, 0.5, 0.5], ["N", "4i", 0.2455, 0, 0.7202], ["N", "8j", 0.2378, 0.336, 0.7212]], "relaxed_in": "r²SCAN", "starting_structure": "a calculated one from the Alexandria database"}, "ground_state": {"method": "r²SCAN", "program": "dft", "energy_above_hull_meV_per_atom": 0, "magnetic_order": "ferromagnetic", "kind_of_order_is_decided_in_this_method": false}, "notes_on_the_results": {"notes": ["Every transition is moved up by 1.01 eV, which makes the least direct gap 1.59 eV, as in HSE06. That is also its band gap.", "The transition across r²SCAN's least direct gap, at a point near k = (0.71, 0, −0.36), is weak: its Kane energy 2|p|²/m is 0.03 eV, as a mean over polarisations. No transition at that point up to 3.0 eV higher has a mean Kane energy of 1 eV.", "The polarisations' onsets lie close together: their spread, from where one reaches 1 per μm to where all do, is 0.05 eV.", "Up to 9 eV, the mean ε₂, smoothed by 0.1 eV, has peaks of 6.0 at 2.0 eV, 7.9 at 3.5 eV and 7.2 at 4.6 eV.", "Light of 589 nm lies above the direct gap, so the index there is the real part of a complex one, which we haven't tested and which can change fast with the wavelength. The mean index doesn't rise from 656 nm to 486, where it is 3.66 and 2.57, so it has no Abbe number.", "Sunlight (AM1.5G) offers 25.9 mA/cm² above the band gap of 1.59 eV, of which a film 500 nm thick on a mirror, with no reflection at its front, absorbs 25.4. With only the radiative loss of a perfect absorber with that gap, a film's efficiency would be 30.2%. That is as uncertain as the absorption near the edge.", "The shift exceeds the gap that it corrects, so the strength of the absorption near the edge is uncertain. Where that absorption is strong, the index is uncertain too, even at long wavelengths. In a magnet one shift for all transitions is crude, and those within an ion's own shell, which colour many such crystals, are missing. With Np, spin–orbit coupling could lower the edge by anything from almost nothing to about 1.2 eV, and no value from this spectrum is corrected for that. If p, d or f levels of Np form a band edge, spin–orbit coupling mixes them, which can brighten a weak or forbidden transition, though not one that parity forbids. r²SCAN misplaces the f levels of Ce and Np, so the transitions from or to them are unreliable.", "The remaining notes are on the crystal's structure and ground state.", "The magnetic order is undecided, since the lowest states are too close to rank with confidence."]}, "run_times": {"this_property": ["HSE06 single point with band energies, 2 runs (12 atoms, 36 k-points, bands at 6 k-points, spin-polarised): 4.6 to 5.6 min each on 16 vCPUs (Intel Xeon).", "PBEsol+U single point, 2 runs (12 atoms, 18 k-points, spin-polarised): 18 to 21 s each on 4 vCPUs (Intel Xeon).", "PBEsol+U search for the lowest filling of the orbitals (12 atoms, 18 k-points, spin-polarised, light settings): 85 s on 4 vCPUs (Intel Xeon).", "r²SCAN single point with independent-particle optics, 2 runs (12 atoms, 240 k-points, spin-polarised): 4.4 min (1 k-point for the optics, 68 empty bands) and 24 min (91 empty bands, k·p interpolation between the k-points) on 16 vCPUs (Intel Xeon).", "Together these used 10 vCPU-hours."]}}